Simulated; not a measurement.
{"formula": "Mg2ZnSe2S", "space_group": "Cmc2_1", "property": "point defect", "of": {"defect": "Se on S's site"}, "method": {"name": "DD-RSH-CAM supercell at one k-point, with the atoms held where r²SCAN left them after a search in PBEsol, and corrected for its size", "program": "VASP 6.6.1, with our DFT code for the band gap and the permittivities, and pydefect 0.10.1 for the correction"}, "notes": ["Charges from +2 to −2 were calculated, in a supercell of 48 atoms whose images lie 9.6 Å apart. There, at one mean-value k-point, away from Γ, VASP relaxed 17 defect structures with PBEsol, and then, with r²SCAN, the best at each charge that the defect held. A relaxation stops, often at its first step in the second functional, once it is predicted to gain under 4 meV more in the first or 8 meV in the second, and that gain is counted. One that runs out of steps may have up to 50 meV left. The size correction (after Kumagai and Oba) uses a static permittivity of 7.2 to 7.8 by axis.", "An electron that might trap itself beside it wasn't sought. Only the nearest neighbours are listed, so longer bonds may be left out.", "The remaining notes are on the crystal's structure and ground state.", "The gap in r²SCAN is typically 20 to 30% too narrow, by our tests."], "caution": "Some of these results are doubtful; see the notes after them.", "structure": {"cell": {"a": 12.335, "b": 7.063, "c": 6.575}, "sites": [["Mg", "8b", 0.1598, 0.1744, 0], ["Zn", "4a", 0, 0.3483, 0.4813], ["Se", "8b", 0.1596, 0.1752, 0.6086], ["S", "4a", 0, 0.3472, 0.1233]], "relaxed_in": "r²SCAN", "starting_structure": "a calculated one from the Alexandria database"}, "values": {"host_band_gap_eV": 4.39, "stable_charges": [1, 0], "transition_levels": [{"charges": "+1/0", "above_valence_band_eV": 0.09, "below_conduction_band_eV": 4.3}]}, "ground_state": {"method": "r²SCAN", "program": "our DFT code", "energy_above_hull_meV_per_atom": 30, "magnetic_order": "none"}, "notes_on_the_results": {"notes": ["VASP then ran DD-RSH-CAM on three of the defect's structures and on the perfect cell, with the atoms held. Those are the states that were stable in r²SCAN or might become so, and the hybrid hasn't tested any other charge. The valence-band top is the perfect cell's highest level, moved by r²SCAN's step from its k-point to the true top, and the gap of 4.4 eV is DD-RSH-CAM's by our DFT code. DD-RSH-CAM's share of exact exchange falls from 100% at short range to 22% at long range, which is the inverse of the crystal's electronic permittivity, and is half way between at 0.4 Å.", "As the Fermi level rises through the gap, the defect's charge goes from +1 to 0. (+1/0) lies 0.09 eV above the valence-band top and 4.30 eV below the conduction-band bottom. No negative state was found to be stable in the gap.", "Counting from the valence-band top, the study from r²SCAN's energies, in HSE06's gap of 3.5 eV, has (+1/0) at 0.03 eV. That puts (+1/0) 3.50 eV below HSE06's conduction-band bottom. That study's energy at a charge of +1 isn't plain r²SCAN's, whose self-interaction tends to spread a carrier. The trapped hole's energy is taken from its orbital, as calculated in the same structure without that carrier.", "At a charge of 0, it has 2 Zn at 2.45 Å and 2 Mg at 2.55 Å, where S had 2 Zn at 2.35 Å and 2 Mg at 2.46 Å. At a charge of +1, with one unpaired electron and 49% of the atoms' spin on one Se, it has 2 Zn at 2.47 Å and 2 Mg at 2.56 to 2.60 Å, where S had 2 Zn at 2.35 Å and 2 Mg at 2.46 Å.", "The level (+1/0) lies so near the valence-band top that the charge +1 may not be stable."], "on_the_method": {"known_error": "This sort of defect wasn't checked systematically, but donors' levels deeper than 0.1 eV were 0.4 eV from measured ones on average, and anion vacancies' 0.2 eV."}}, "run_times": {"this_property": ["Our DFT code, r²SCAN DFPT permittivity and Born charges with their ground state (12 atoms, 36 k-points, further k-points of its own for the field's response): 16 s on 16 vCPUs (AMD EPYC).", "Our DFT code, RPA@r²SCAN dielectric matrix at one q-point with its ground state (12 atoms, 4 k-points, 1,195 empty bands, 150 eV screening cutoff): 40 s on 16 vCPUs (AMD EPYC).", "Our DFT code, DD-RSH-CAM single point (12 atoms, 3×3×3 k-mesh): 55 s on 16 vCPUs (AMD EPYC).", "Our DFT code, r²SCAN single point (12 atoms, 36 k-points): 10 s on 4 vCPUs (AMD EPYC).", "Our DFT code, HSE06 single point (12 atoms, 3×3×3 k-mesh): 38 s on 16 vCPUs (AMD EPYC).", "Our DFT code, r²SCAN single point with band energies (12 atoms, 64 k-points, bands at 4 k-points): 14 s on 4 vCPUs (AMD EPYC).", "Our DFT code, r²SCAN DFPT Γ-point phonons, permittivity and Born charges with their ground state (12 atoms, 36 k-points, further k-points of its own for the field's response): 40 s on 16 vCPUs (AMD EPYC).", "pydefect, finite-size charge corrections, 23 runs: 2 to 6 s each on 4 vCPUs (AMD EPYC), summing to 74 s.", "Its runs, timed or not, include those on the perfect crystal, and the semilocal search for the defect's structures."]}}